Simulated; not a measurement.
{"formula": "Sr2LaGaO", "space_group": "P4/mmm", "property": "optical response and colour of a metal", "method": {"name": "r²SCAN+rVV10", "program": "dft", "known_error": "In our tests on 21 metals, its reflectance near 633 nm missed the measured one by 4 percentage points in the median, but by 19 to 28 in copper, TiN and AuAl₂, and in an earlier test by 38 in VN."}, "notes": ["The spectrum is that of independent particles, without local fields or spin–orbit coupling. The free electrons' damping isn't calculated, but taken as 0.1 eV. The transitions between bands are smeared by 0.1 eV, and their lifetimes, which would smooth peaks and dips, are left out.", "A reflectance is a flat surface's at normal incidence, and the colour is that of its mirror reflection in daylight. They and ε are means over polarisations. The film is free-standing and has that mean ε, and the sunlight is AM1.5G. The sphere is far smaller than the wavelength, and a value for a range is a mean over photon energy. The dip is the lowest clear local minimum from 390 to 750 nm, and its place is only rough.", "r²SCAN+rVV10 misplaces the f levels of La, so the transitions from or to them are unreliable."], "caution": "Some of these results are doubtful; see the notes after them.", "structure": {"cell": {"a": 5.025, "c": 5.09}, "sites": [["Sr", "2e", 0, 0.5, 0.5], ["La", "1a", 0, 0, 0], ["Ga", "1c", 0.5, 0.5, 0], ["O", "1b", 0, 0, 0.5]], "relaxed_in": "r²SCAN+rVV10", "starting_structure": "a calculated one from the Alexandria database"}, "values": {"unscreened_plasma_energy_of_free_electrons_eV": null, "polarisation_of_plasmon_and_onset": "none, as they are those of the mean ε", "lowest_plasmon_eV": null, "interband_onset_eV": null, "reflectance_percent": {"450 nm": 45, "550 nm": 46, "633 nm": 50, "650 nm": 50}, "permittivity_at_633_nm": {"ε1": -0.12, "ε2": 16}, "dip_in_reflectance": {"wavelength_nm": 400, "reflectance_percent": 36}, "interband_ε2": {"0.5 eV": 24, "0.75 eV": 17, "1 eV": 19, "1.25 eV": 19, "1.5 eV": 20, "2 eV": 15, "3 eV": 7.3, "5 eV": 4.7}, "plasmonic_quality_−ε1/ε2_at_633_nm": 0.01, "colour_CIELAB": {"L*": 74, "a*": 1, "b*": 4, "C*": 4}, "sunlight_absorbed_by_an_opaque_piece_percent": 53, "daylight_through_a_10_nm_film_percent": 34, "width_of_hyperbolic_range_eV": 0.0, "absorption_of_a_small_sphere_in_water_um2_per_um3": {"400 to 700 nm": 23, "700 to 1350 nm": 5.7}, "mean_interband_ε2_from_800_to_2500_nm": 20}, "ground_state": {"method": "r²SCAN+rVV10", "program": "dft", "energy_above_hull_meV_per_atom": 50, "magnetic_order": "none"}, "notes_on_the_results": {"notes": ["In this method it is a semimetal, whose few free carriers depend on how the Fermi level is smeared. Their plasma energy comes out about 1.1 eV (1.2 across c and 0.9 along c), which is too rough to count as a value, and the plasmon gets none either.", "Up to 8 eV, the mean ε₂ of the transitions between bands has a local peak of 6.7 at 4.1 eV. It is already over 1 at 0.3 eV, the lowest energy that is looked at, so no onset is given.", "At 633 nm, by axis, ε is −1.7 + 18i across c and 3.0 + 13i along c. Depending on the polarisation, it reflects 53% across c and 43% along c, a contrast of 11 points by the unrounded values.", "Between 0.5 and 5 eV, a small sphere of it in water absorbs with its most prominent peak at 3.68 eV, where its cross-section for each volume is 52 μm² per μm³ and ε is −1.7 + 5.7i for the polarisation that absorbs most. By 5 eV that cross-section has risen further, to 113. The sphere's plasmon needs ε₁ near −3.5 and a small ε₂.", "From 3.00 eV to 5.03 eV, ε₁ is negative for one polarisation and positive for another, and that is the widest of several such stretches. But to count as hyperbolic it has to be larger in size than ε₂ in both, and no such range is 0.05 eV wide. Within that stretch it comes nearest at 4.69 eV, where ε is −2.4 + 5.0i across c and 3.6 + 7.5i along c."]}, "run_times": {"this_property": ["r²SCAN+rVV10 single point with independent-particle optics (5 atoms, 432 k-points, 84 bands, k·p interpolation between the k-points): 83 s on 4 vCPUs (Intel Xeon)."]}}